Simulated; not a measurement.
{"formula": "Y5PtAu2", "space_group": "Pbam", "property": "orbital make-up of the electronic states", "method": {"name": "r²SCAN, with Löwdin's projections of the states", "program": "our DFT code", "known_error": "In our tests on 61 crystals, our DFT code and VASP agreed within 0.05 eV on a centre and 1 point on a share nine times in ten, but another choice of orbitals often changes a share by 10 to 60% of itself, and typically moves a centre by 0.1 eV, or by 0.3 for an early metal's d and 0.7 for a metal's p."}, "notes": ["Our DFT code projects the states on free atoms' orbitals, made orthogonal by Löwdin's method, and our own script averages over energy, so counts and shares are approximate.", "A shell's centre is the mean energy of the middle 80% of its filled states, over all its element's atoms, and its marks are the means around their 10% and 90% points. Its count includes its share of the bonds, so a formally empty shell has one too.", "Energies are from the Fermi level, and states are counted down to −12 eV, or −17 for Y 4d. A shell may have gaps between its marks, so its centre is a mean and needn't be a level. Weight in a distant band can pull a mark far out, and the centre too.", "Densities of states are of both spins, and are converged to about 5%, except beside narrow peaks and in dips. Those at the Fermi level are averaged over about 0.1 eV, so beside a steep edge they take in its tail.", "The rest of the states lies in shells that aren't named, such as most elements' outer s, or in no orbital, as between the atoms. Most metals' empty p shells aren't projected on, so their neighbours' counts and shares take in part of that weight.", "The d shell of Y is wide enough to take in part of the neighbours' states, so its weight in the filled states and at the Fermi level can be too high.", "These states are calculated without spin–orbit coupling, which would split Au 5d and Pt 5d."], "structure": {"cell": {"a": 7.128, "b": 11.852, "c": 4.817}, "sites": [["Y", "2a", 0, 0, 0], ["Y", "4g", 0.1566, 0.2913, 0], ["Y", "4h", 0.1781, 0.5909, 0.5], ["Pt", "2c", 0, 0.5, 0], ["Au", "4h", 0.0682, 0.8393, 0.5]], "relaxed_in": "r²SCAN", "starting_structure": "a calculated one from the Alexandria database"}, "values": {"filled_shells": {"Y 4d": {"electrons_per_atom": 2.1, "centre_eV": -2.02, "lower_mark_eV": -5.0, "upper_mark_eV": -0.2}, "Pt 5d": {"electrons_per_atom": 8.9, "centre_eV": -3.94, "lower_mark_eV": -4.3, "upper_mark_eV": -3.6}, "Au 5d": {"electrons_per_atom": 9.5, "centre_eV": -5.0, "lower_mark_eV": -5.3, "upper_mark_eV": -4.5}}, "states_at_the_fermi_level_per_eV_per_atom": 0.83, "mean_states_per_eV_per_atom_in_ranges_from_the_fermi_level": {"−1.5 to 0 eV": 0.64, "−0.3 to 0 eV": 0.84, "0 to 0.3 eV": 0.66, "0 to 1.5 eV": 0.96}, "shares_at_the_fermi_level_percent": {"Y 4d": 74, "Au 5d": 2, "Pt 5d": 1, "the rest": 23}, "states_at_the_fermi_level_per_eV_per_atom_of_its_element": {"Y 4d": 0.98, "Pt 5d": 0.081, "Au 5d": 0.078}}, "ground_state": {"method": "r²SCAN", "program": "our DFT code", "energy_above_hull_meV_per_atom": 41, "magnetic_order": "none"}, "notes_on_the_results": {"notes": ["Within 1.5 eV of the Fermi level the density of states, per eV and atom and averaged over about 0.1 eV, is highest (1.55) at +0.75 eV. It stays above half of that from +0.33 to +1.33 eV. Within 1.5 eV of the Fermi level it is lowest (0.38) at −1.20 eV."]}, "run_times": {"this_property": ["Our DFT code, r²SCAN single point with density of states (16 atoms, 120 k-points, 756-point k-mesh for the density of states): 90 s on 16 vCPUs (Intel Xeon)."]}}